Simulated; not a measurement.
{"formula": "In3GaO6", "space_group": "Ia-3", "property": "lattice thermal conductivity", "of": {"temperature_K": 300}, "method": {"name": "the phonons' Boltzmann equation with three-phonon, four-phonon and isotope scattering, and wave-like tunnelling between branches, on forces from r²SCAN", "program": "The DFT code, phono3py 4.13 and FourPhonon 1.3, with our own scripts for the force constants and the isotopes' scattering", "known_error": "In our test of r²SCAN near 300 K on 44 crystals that are bonded in three dimensions, it lay typically 13% above single crystals' measured values and 50% above polycrystals', and one in ten was off by a factor of 2. Our tests used an earlier version of our scripts."}, "notes": ["The conductivity is the ordered model's. Scattering by disorder is left out, so the disordered alloy's may be several times lower, above all where it mixes unlike masses.", "The conductivity is a mean over directions, for the perfect lattice as it is at 0 K, whether or not that survives to this temperature.", "The force constants were fitted to the forces in 36 randomly displaced supercells, with Born charges found by perturbation theory with r²SCAN.", "The strongest bonds set the cubic forces' share, which says little of a loosely held atom.", "The carriers' medians are weighted by the heat that each mode carries, and that of the free path needn't be the product of the other two. These medians follow whichever modes still carry the heat, so more scattering can raise them.", "Branches are counted from the lowest at each wavevector.", "The phonons' mesh has 125 wavevectors, and a listed mode's share of the heat is that of all its equivalent wavevectors together. The modes nearest Γ also stand for the longer waves that the mesh misses, so their shares, and those of the lowest frequencies, depend on the mesh.", "Tunnelling between branches is in the conductivity, and is left out of the shares of the heat and of the medians. Tunnelling isn't calculated again for any figure in grains, with one isotope or without four-phonon scattering.", "The grains' walls are taken to scatter every phonon.", "Wavevectors q are in the reciprocal axes of the conventional cell.", "The remaining notes are on the crystal's structure and ground state.", "The gap of an oxide of Zn, Cd, In or tetravalent Sn in r²SCAN is often half the real one."], "caution": "The crystal's structure or ground state is in some doubt; see the notes after the results.", "values": {"conductivity_W_per_m_K": 8.1, "isotopically_pure_conductivity_W_per_m_K": 8.1, "conductivity_in_100_nm_grains_W_per_m_K": 4.7, "lattice_thermal_diffusivity_mm2_per_s": 3.0, "isochoric_heat_capacity_MJ_per_m3_K": 2.66, "heat_carriers": {"median_free_path_nm": 73, "median_speed_km_per_s": 3.1, "median_lifetime_ps": 20, "percent_of_heat_capacity_that_carries_half_the_heat": 0.46}, "frequency_below_which_heat_is_carried_cm-1": {"50%": 56, "90%": 122}, "percent_of_heat_by_frequency_cm-1": {"0 to 40": 27, "40 to 60": 33, "60 to 80": 12, "80 to 100": 14, "100 to 120": 2, "120 to 140": 2, "140 to 160": 2, "160 to 180": 1, "180 to 200": 1, "over 200": 4}, "percent_of_heat_by_branch": {"1": 23, "2": 32, "3": 23, "4": 3, "5": 4, "6": 1, "7 to 120": 13}, "modes_that_carry_the_most_heat": [{"branch": 2, "at": "q = (1/5, 1/5, 0)", "equivalent_wavevectors": 12, "frequency_cm-1": 31, "speed_km_per_s": 3.2, "lifetime_ps": 84, "percent_of_heat": 17.3}, {"branch": 3, "at": "q = (1/5, 1/5, 0)", "equivalent_wavevectors": 12, "frequency_cm-1": 59, "speed_km_per_s": 5.9, "lifetime_ps": 22, "percent_of_heat": 15.6}, {"branch": 1, "at": "q = (1/5, 1/5, 0)", "equivalent_wavevectors": 12, "frequency_cm-1": 31, "speed_km_per_s": 3.2, "lifetime_ps": 48, "percent_of_heat": 10.0}, {"branch": 2, "at": "q = (2/5, 1/5, 1/5)", "equivalent_wavevectors": 24, "frequency_cm-1": 53, "speed_km_per_s": 3.1, "lifetime_ps": 23, "percent_of_heat": 6.7}, {"branch": 1, "at": "q = (2/5, 1/5, 1/5)", "equivalent_wavevectors": 24, "frequency_cm-1": 51, "speed_km_per_s": 2.8, "lifetime_ps": 19, "percent_of_heat": 4.5}, {"branch": 3, "at": "q = (2/5, 0, 0)", "equivalent_wavevectors": 6, "frequency_cm-1": 83, "speed_km_per_s": 5.9, "lifetime_ps": 15, "percent_of_heat": 4.4}, {"branch": 5, "at": "q = (2/5, 1/5, 1/5)", "equivalent_wavevectors": 24, "frequency_cm-1": 98, "speed_km_per_s": 4.1, "lifetime_ps": 7.6, "percent_of_heat": 3.7}, {"branch": 1, "at": "q = (2/5, 2/5, 0)", "equivalent_wavevectors": 12, "frequency_cm-1": 60, "speed_km_per_s": 2.9, "lifetime_ps": 24, "percent_of_heat": 2.7}], "heat_capacity_weighted_anharmonic_linewidth_percent_of_frequency": 2.3, "cubic_forces_at_classical_thermal_displacements_percent_of_harmonic": 15, "four_phonon_percent_of_heat_carrying_phonons_scattering": 3, "tunnelling_percent_of_conductivity": 11}, "structure": {"cell": {"a": 9.935}, "sites": [["In", "24d", 0.2864, 0, 0.25], ["Ga", "8a", 0, 0, 0], ["O", "48e", 0.0868, 0.1331, 0.6291]], "relaxed_in": "r²SCAN", "starting_structure": "an ordered model of a disordered alloy, made by putting other elements into a structure from the Materials Project or the Crystallography Open Database and relaxing it with the learned potential PET-OMat"}, "ground_state": {"method": "r²SCAN", "program": "dft", "energy_above_hull_meV_per_atom": 39, "magnetic_order": "none"}, "notes_on_the_results": {"notes": ["The isotopes' scattering is by Tamura's formula, with each atom's density of modes from our own sum over 8,333 wavevectors, in place of phono3py's widths. The Boltzmann equation's time includes two further solutions that were made as checks.", "The conductivity may not be converged, since the mesh of phonons has only 125 wavevectors.", "The conductivity would be 3% higher without four-phonon scattering, and 1% higher in the relaxation-time approximation.", "Our own correction for the longest sound waves, which phono3py's mesh samples poorly, gives 20% of the conductivity.", "A separate calculation of its harmonic spectrum, by frozen waves, found no imaginary mode at its own wavevectors.", "The remaining notes are on the crystal's structure and ground state.", "Another structure of this formula, one from Alexandria in space group R-3, lies 19 meV per atom below the crystal."]}, "run_times": {"this_property": ["Drawing of randomly displaced supercells: 4 s on 4 vCPUs (AMD EPYC).", "r²SCAN single point, 40 runs: from 13 s (120 atoms, 4 k-points) to 1.8 min (200 atoms, 9 k-points) on 16 vCPUs (AMD EPYC), summing to 26 min.", "r²SCAN DFPT permittivity and Born charges with their ground state (40 atoms, 32 k-points, 32-point k-mesh for the density and further k-points of its own for the field's response): 74 s on 16 vCPUs (AMD EPYC).", "phono3py and FourPhonon, phonon Boltzmann transport with three-phonon scattering and randomly sampled four-phonon processes, after a fit of force constants to given forces (40 atoms, 125 three-phonon q-points): 5.0 min on 16 vCPUs (Intel Xeon).", "Together these used 8.5 vCPU-hours."]}}